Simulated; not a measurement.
{"title": "Dissociative adsorption, on bare anatase TiO₂(101): InMe₃ dissociates at its bond to Me", "sort": "dissociative adsorption", "process": "Steps of this sort occur in chemical vapour and atomic layer deposition. These molecules and this surface are one of many combinations that were calculated for comparison, and need not be a working process.", "equation": "InMe₃ → InMe₂* + Me*", "notation": "A star marks what is bound to the surface. Me is methyl.", "surface": "bare anatase TiO₂(101)", "molecules": ["InMe₃, trimethylindium (TMIn)"], "series": [{"series": "on several surfaces: InMe₃ dissociates at its bond to Me", "what_changes": "the surface", "here": "bare anatase TiO₂(101)"}, {"series": "on bare anatase TiO₂(101): MMe₃ dissociates at its bond to Me", "what_changes": "the central atom M", "here": "In"}, {"series": "on bare anatase TiO₂(101): InMe₃ loses one Me after another, the first as it arrives from the gas", "what_changes": "the number of ligands already lost", "here": 0}], "method": {"slab": "The slab was cut from the bulk crystal, with 4 corrugated layers, of which the lowest is held. Its back is bare and relaxed. The cell has r²SCAN+rVV10's own lattice constants. For this record DFT relaxed all but the 36 held atoms of the slab's 144 (Ti₄₈O₉₆), in a periodic cell of 11.33 by 10.25 Å at 90° (1.16 nm²) that is 30 Å high. Any DFT that went into making the slab beforehand, as for its lattice constants, was done in our DFT code, another plane-wave PAW code.", "dft": "Plane-wave PAW DFT in VASP 6.6.1, with a cutoff of 500 eV, the Γ point alone, Gaussian smearing of 0.01 eV and a dipole correction. Each gas is one molecule in a box, at the same cutoff. The PAW datasets are VASP's C_GW_new, H_GW, In_d, O_GW_new and Ti_sv_GW, whose projectors are applied in real space on slabs. Structures were converged on r²SCAN+rVV10's own forces, to 0.03 eV/Å unless a doubt says otherwise, by our optimiser, in which a learned potential only chooses the next point. Each energy is then a single point from a fresh start, with its total moment held at a whole number. Where a closed shell on a slab had orbitals that polarise easily, or a narrow gap, a start with opposed moments was tried too, and a triplet if that won, if the gap was narrow or, in r²SCAN+rVV10, if one atom had filled and empty levels close together. A molecule with a small gap was tried at other total moments. Other methods began from r²SCAN+rVV10's moments, and on a slab kept an open shell's total. The lowest state is given, and that search can miss a lower one. The values in HSE06-D3(BJ), rev-vdW-DF2 and RPBE are such single points on r²SCAN+rVV10's structures, and not those methods' own minima or saddles. RPBE has no dispersion term, so can put a state that dispersion binds, as it does a large adsorbed molecule, far too high. Short launches in RPBE start each run, seed its spins, and print the charges of r²SCAN+rVV10's orbitals, which they then hold still. Their energies and forces, of which VASP can warn, aren't used.", "search": "Paths were searched with the potential PET-MAD (PET-MAD-S 1.6, learned from r²SCAN without spin), with D3(BJ) added. From 10 choices of reacting atoms it relaxed 211 poses with the bonds half made, tried to climb from 32 of them to saddles, and drove the bonds from 20 other starts, and found 42 paths, repeats included. The choices were of these sorts: with the molecule's In brought to an O atom bonded to two Ti, and its C to a Ti atom bonded to five O, across the bond between those; with the molecule's In brought to an O atom bonded to two Ti, and its C to a Ti atom bonded to five O; with the molecule's In brought to an O atom bonded to three Ti, and its C to a Ti atom bonded to five O, across the bond between those; with the molecule's In brought to an O atom bonded to three Ti, and its C to a Ti atom bonded to five O. A second learned potential made 155 further searches for saddles and relaxed 200 poses of the adsorbed gas. 3 of the lowest paths were then tried in DFT. A path, or another reaction altogether, may exist.", "zero_point_terms": "They are harmonic, from the vibrations of 20 atoms at and around the reacting bonds, with all the others held. Each is for r²SCAN+rVV10's own states, and needn't suit a method whose value is between others. DFT's are from central differences of 0.03 Å, which soften the turning of an X–H, so that a free H₂'s or HF's reads up to about 200i cm⁻¹. "}, "known_errors": ["This sort of step missed our check against measurements. Against 2 measured activation energies of water's and methanol's sticking on Si(001), with zero-point terms added, r²SCAN+rVV10 was off by 0.45 eV on average (123% of their mean size), and too low in each. On the same structures the error was 0.27 eV (74%) in HSE06-D3(BJ), 0.33 eV (92%) in rev-vdW-DF2, 0.15 eV (40%) in RPBE. An apparent activation energy of sticking is only a rough measure of the saddle's energy from the gas. No precursor was checked. These checks, and any counts of repeated searches, are from calculations in our DFT code, another code. On our DFT code's structures for 81 cases, VASP's barriers and energies differed from that code's by a mean 0.016 eV in r²SCAN+rVV10 (1.4% of their mean size), by 0.009 eV or less in HSE06-D3(BJ) and RPBE (under 1%), and by 0.031 eV in rev-vdW-DF2 (3%). In the 38 quickest of 64 cases that were repeated whole, r²SCAN+rVV10's values differed by a median 0.013 eV (1%). But three of those searches ended with another path or site, and had values up to fourfold, or 1.5 eV, apart.", "In 97 random steps of this kind, searched with one potential, a second search with twice the tries found a path more than 0.1 eV lower, or one with no barrier, in 16, where barriers averaged 0.9 eV. Three slower ones hadn't ended, and neither search can find a mechanism that wasn't among its routes.", "In our DFT code, a finer k-mesh moved barriers and reaction energies by under 0.01 eV on average (under 1%), and by 0.17 eV at most.", "Energies are electronic ones, extrapolated to no smearing, with no zero-point, thermal or entropy terms and no spin–orbit coupling. They hold for this slab and coverage, and the slab's size wasn't varied for this case."], "reacting_bonds": {"where_the_product's_search_began": "with the molecule's In brought to an O atom bonded to two Ti, and its C to a Ti atom bonded to five O, across the bond between those", "bonds_to_form": ["In145–O139", "C146–Ti133"], "bonds_to_break": ["In145–C146"], "bonds_free_to_break_or_stay": ["O139–Ti133"]}, "outcome": "No path for this step was found, so the barrier is unknown. One search ended thus: “The search hadn't ended after 231 DFT calculations.” The surface after the step is the product that the potential put first, relaxed by DFT. The lowest product found is another.", "values": [{"quantity": "barrier", "definition": "No path was found.", "eV": null}, {"quantity": "adsorption energy", "definition": "The energy of the adsorbed complex less that of the reactants apart. It's negative where the gas binds, before it reacts. Only places near the reacting sites were searched.", "eV": {"r²SCAN+rVV10": -1.2, "HSE06-D3(BJ)": -1.28, "rev-vdW-DF2": -0.92, "RPBE": 0.26}, "agreement": "The slab's 3 methods with dispersion agree on the sign, and span 0.36 eV, or 30% of r²SCAN+rVV10's value. RPBE, without dispersion, has the opposite sign to r²SCAN+rVV10.", "zero_point_term_to_add_eV": {"r²SCAN+rVV10": 0.06}}, {"quantity": "reaction energy", "definition": "The energy of the surface after the step less that of the reactants apart. It's negative where the step releases energy.", "eV": {"r²SCAN+rVV10": -1.26, "HSE06-D3(BJ)": -1.36, "rev-vdW-DF2": -0.88, "RPBE": 0.55}, "agreement": "The slab's 3 methods with dispersion agree on the sign, and span 0.48 eV, or 38% of r²SCAN+rVV10's value. RPBE, without dispersion, has the opposite sign to r²SCAN+rVV10.", "zero_point_term_to_add_eV": {"r²SCAN+rVV10": 0.06}}, {"quantity": "reaction energy to the lowest product found", "definition": "The same equation's energy, to the lowest product of a separate search over sites and conformers, which a learned potential proposed and DFT relaxed. No path to that product was calculated. This case's series take this value. Its route or site, before it relaxed: with the molecule's In brought to an O atom bonded to two Ti, and its C to a Ti atom bonded to five O. In it Ti135 is bonded to O141, O131, O129, O122, C150 and O111; O139 is bonded to Ti133, Ti115 and In145; In145 is bonded to C146, C154, O139 and O142; C150 is bonded to H151, H153, H152 and Ti135.", "eV": {"r²SCAN+rVV10": -1.37, "HSE06-D3(BJ)": -1.45, "rev-vdW-DF2": -1.0, "RPBE": 0.36}, "agreement": "The slab's 3 methods with dispersion agree on the sign, and span 0.45 eV, or 33% of r²SCAN+rVV10's value. RPBE, without dispersion, has the opposite sign to r²SCAN+rVV10."}], "notes": ["HSE06-D3(BJ)'s exact exchange is on VASP's coarser grid (PRECFOCK = Fast). "], "states": {"about": "All of these are r²SCAN+rVV10's, unless a key names another method. An atom's number is its place in the cell, and a bonded neighbour is any atom within about 1.3 times the sum of the covalent radii, which at a saddle can be a mere contact. Energies count from the surface before the step, with any arriving gas far away. A slab's gap and edges are those of the whole thin slab at its k-points, surface states and underside included, so they aren't the material's own. Where a molecule has no bound empty level, its LUMO is a state of its box. The dipole is the whole cell's, and is positive where its positive end is on top. Bader's charges are from VASP's smooth valence density, in basins that critic2 found, and in tests lay up to 0.23 e from those of our DFT code (about 6% of Si's, and 10% of H's). ", "in_order": [{"state": "the surface before the step", "is": "a minimum", "lengths_Å": {"O139–Ti133": 1.82}, "bonded_neighbours_Å": {"Ti133": "O109 1.77, O139 1.82, O128 1.97, O127 1.97, O123 2.03", "O139": "Ti133 1.82, Ti115 1.83"}, "bader_charges_e": {"Ti133": 2.27, "O139": -1.03}, "gap_eV": {"r²SCAN+rVV10": 2.89, "HSE06-D3(BJ)": 4.04}, "band_edges_from_the_vacuum_eV": {"r²SCAN+rVV10": {"highest_filled": -7.85, "lowest_empty": -4.97}, "HSE06-D3(BJ)": {"highest_filled": -8.58, "lowest_empty": -4.54}}, "dipole_e_Å": 0.0}, {"state": "the arriving gas", "is": "a molecule of InC₃H₉", "lengths_Å": {"In145–C146": 2.17}, "bonded_neighbours_Å": {"In145": "C146 2.17, C150 2.17, C154 2.17", "C146": "H149 1.09, H148 1.09, H147 1.09, In145 2.17"}, "bader_charges_e": {"In145": 1.19, "C146": -0.32}, "homo_lumo_gap_eV": {"r²SCAN+rVV10": 4.72, "HSE06-D3(BJ)": 5.37}}, {"state": "the adsorbed complex", "is": "a minimum off the path, the lowest that was found with the gas whole, which may lie at another site", "energy_eV": -1.2, "lengths_Å": {"In145–C146": 2.16, "In145–O139": 2.35, "H157–Ti135": 2.44}, "bonded_neighbours_Å": {"Ti135": "O111 1.80, O141 1.83, O131 1.96, O129 1.97, O122 2.05", "O139": "Ti133 1.85, Ti115 1.89, In145 2.35", "In145": "C146 2.16, C150 2.19, C154 2.19, O139 2.35", "C146": "H147 1.09, H148 1.09, H149 1.09, In145 2.16", "H157": "C154 1.10"}, "bader_charges_e": {"Ti135": 2.29, "O139": -1.13, "In145": 1.29, "C146": -0.41, "H157": -0.08, "sum over the atoms from the gas": 0.04}, "gap_eV": {"r²SCAN+rVV10": 1.13, "HSE06-D3(BJ)": 2.03}, "dipole_e_Å": 0.03}, {"state": "the surface after the step", "is": "a minimum", "energy_eV": -1.26, "lengths_Å": {"In145–O139": 2.22, "C146–Ti133": 2.11, "In145–C146": 3.58, "O139–Ti133": 1.98}, "bonded_neighbours_Å": {"Ti133": "O128 1.96, O123 1.96, O139 1.98, O127 2.00, O109 2.08, C146 2.11", "O139": "Ti115 1.87, Ti133 1.98, In145 2.22", "In145": "C150 2.15, C154 2.16, O139 2.22, O140 2.24", "C146": "H147 1.09, H149 1.09, H148 1.09, Ti133 2.11"}, "bader_charges_e": {"Ti133": 2.24, "O139": -1.18, "In145": 1.44, "C146": -0.4, "sum over the atoms from the gas": 0.35}, "gap_eV": {"r²SCAN+rVV10": 1.67, "HSE06-D3(BJ)": 2.7}, "band_edges_from_the_vacuum_eV": {"r²SCAN+rVV10": {"highest_filled": -6.14, "lowest_empty": -4.46}, "HSE06-D3(BJ)": {"highest_filled": -6.76, "lowest_empty": -4.07}}, "dipole_e_Å": 0.32, "other_bonds_since_the_reactants": "O140–In145 formed"}]}, "structures": {"about": "Positions in Å of the reacting groups and the atoms that hold them, with the vacuum along +z. The slab is periodic in its plane, so two bonded atoms may be printed a cell apart. The minima and saddles are r²SCAN+rVV10's.", "the surface before the step": "O109 1.89 1.97 16.43; Ti115 1.89 3.80 17.39; O123 1.89 -0.93 17.39; O127 0.00 0.52 18.15; O128 3.77 0.52 18.16; Ti133 1.89 1.02 17.93; O139 1.88 2.62 18.80; O140 5.66 2.62 18.80", "the surface after the step": "O109 1.78 2.06 16.53; Ti115 1.91 3.76 17.39; O123 1.89 -0.89 17.40; O127 -0.06 0.54 18.04; O128 3.82 0.51 18.17; Ti133 1.90 0.88 18.24; O139 2.23 2.71 18.91; O140 5.53 2.66 18.79; In145 3.92 2.97 20.32; C146 1.51 0.33 20.23; H147 2.42 0.31 20.83; H148 1.06 -0.67 20.23; H149 0.80 1.05 20.66; C150 4.60 1.28 21.47; H151 4.01 1.12 22.36; H152 5.63 1.51 21.76; H153 4.59 0.37 20.86; C154 3.79 5.08 20.77; H155 4.68 5.63 20.43; H156 2.88 5.54 20.38; H157 3.76 5.20 21.86"}, "run_times": ["search for the step's paths with the learned potential PET-MAD and D3(BJ) (157 atoms): 5,207 s on 16 vCPUs (AMD EPYC).", "first guesses at the step's saddles with the learned potential PET-MAD and D3(BJ) (157 atoms): 725 s on 16 vCPUs (AMD EPYC).", "searches for saddles and their ends with a learned potential, and not DFT, 3 runs (157 atoms): 24 to 223 s each on one shared H100.", "turning groups about their bonds, with no energies: 5 s on 4 vCPUs (AMD EPYC).", "relaxations with a learned potential, and not DFT, 2 runs (157 atoms): 35 to 48 s each on one shared H100.", "checks of the proposed structures with the learned potential PET-MAD and D3(BJ), 2 runs (157 atoms): 34 to 308 s each on 8 vCPUs (AMD EPYC, Intel Xeon).", "r²SCAN+rVV10 relaxation in VASP, with the learned potential PET-MAD choosing the steps, 10 runs (144 to 157 atoms): 1,053 to 16,687 s each on 32 vCPUs (AMD EPYC, Intel Xeon).", "r²SCAN+rVV10 single point in VASP, after a rough start in RPBE, 9 runs (144 to 157 atoms): 491 to 855 s each on 32 vCPUs (AMD EPYC, Intel Xeon).", "r²SCAN+rVV10 relaxation of a molecule in VASP, with the learned potential PET-MAD choosing the steps (13 atoms): 1,842 s on 8 vCPUs (AMD EPYC).", "r²SCAN+rVV10 single point of a molecule in VASP, after a rough start in RPBE (13 atoms): 201 s on 8 vCPUs (AMD EPYC).", "r²SCAN+rVV10 search for saddles and their ends in VASP, with the learned potential PET-MAD choosing the steps (157 atoms): 86,657 s on 32 vCPUs (AMD EPYC).", "search for the lowest product with the learned potential PET-MAD and D3(BJ) (157 atoms): 727 s on 16 vCPUs (AMD EPYC).", "rev-vdW-DF2 single point in VASP, after a rough start in RPBE, 4 runs (144 to 157 atoms): 369 to 660 s each on 16 vCPUs (AMD EPYC).", "RPBE single point in VASP, after a rough start in RPBE, 4 runs (144 to 157 atoms): 350 to 617 s each on 16 vCPUs (AMD EPYC, Intel Xeon).", "HSE06-D3(BJ) single point in VASP, after a rough start in RPBE, 4 runs (144 to 157 atoms): 2,620 to 3,034 s each on 32 vCPUs (AMD EPYC).", "rev-vdW-DF2 single point of a molecule in VASP, after a rough start in RPBE (13 atoms): 94 s on 8 vCPUs (Intel Xeon).", "RPBE single point of a molecule in VASP, after a rough start in RPBE (13 atoms): 39 s on 8 vCPUs (AMD EPYC).", "HSE06-D3(BJ) single point of a molecule in VASP, after a rough start in RPBE (13 atoms): 58 s on 8 vCPUs (Intel Xeon).", "r²SCAN+rVV10 force constants by finite differences in VASP, 3 runs (144 to 157 atoms): 7,213 to 19,620 s each on 32 vCPUs (AMD EPYC, Intel Xeon).", "r²SCAN+rVV10 force constants by finite differences in VASP (13 atoms): 3,836 s on 8 vCPUs (Intel Xeon)."]}